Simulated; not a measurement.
{"formula": "V6MnCo", "space_group": "P4/mmm", "property": "magnetic moments under pressure", "method": {"name": "r²SCAN, from cells of slightly less and more volume with the shape and atoms relaxed, at 0 K", "program": "dft", "known_error": "In our tests of r²SCAN on three strongly magnetic metals, the net moment's fall with pressure was within 12% of the measured one in two of them, but three times too small in YFe₂, and in 29 crystals whose d ln m/d ln V was 1 or more, another meta-GGA found no magnetic order in half, and typically differed by a factor of two in the rest."}, "notes": ["The remaining notes are on the crystal's structure and ground state.", "r²SCAN puts the magnetic metals Cr, Fe and Co too low in energy beside many of their compounds, so one that has been made can seem unstable, most of all where that element is among its competing phases.", "r²SCAN can give a metal moments that are too large, or that the real one lacks, and can choose the wrong order."], "structure": {"cell": {"a": 4.13, "c": 5.855}, "sites": [["V", "1a", 0, 0, 0], ["V", "1d", 0.5, 0.5, 0.5], ["V", "4i", 0, 0.5, 0.2514], ["Mn", "1b", 0, 0, 0.5], ["Co", "1c", 0.5, 0.5, 0]], "relaxed_in": "r²SCAN", "starting_structure": "a calculated one from the Open Quantum Materials Database"}, "values": {"log_moment_slope_with_log_volume": 6.02, "hydrostatic_bulk_modulus_GPa": 161}, "ground_state": {"method": "r²SCAN", "program": "dft", "energy_above_hull_meV_per_atom": 51, "magnetic_order": "ferrimagnetic"}, "notes_on_the_results": {"notes": ["With 2% less and more volume (steps of 0.02 in ln V), and the shape and atoms relaxed, in the same magnetic order, the pressure changes by +3.42 and −3.02 GPa, which is a bulk modulus of 161 GPa. Each 1% of volume changes a by 0.33% and c by 0.35%.", "The integral of the spin density's size, which is 0.90 μB per atom, changes by −11.98% when squeezed and by +12.12% when stretched, so d ln m/d ln V is 6.02. The net moment changes by −0.038 and +0.023 μB per formula unit."]}, "run_times": {"this_property": ["r²SCAN relaxation in a fixed cell, 5 runs (16 atoms, 432 k-points, spin-polarised): from 27 s (1 step) to 54 s (3 steps) on 16 vCPUs (AMD EPYC), summing to 3.2 min."]}}